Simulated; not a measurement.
{"series": "Films of Al3Ni (space group Pnma) with diffuse faces", "what_changes": "the face and the current's direction", "about": "These values are gathered from the members' own records, and the series may have further members that aren't given here. A pair of members is compared in the methods that have both. The methods disagree on it if two put it in opposite orders, each by more than any stated margin, and it's otherwise too close to tell if one is within that margin. Signs are counted likewise. A percentage is null where the mean size is within the margin. Agreement between methods doesn't show that they're right.", "quantities": [{"quantity": "the resistivity at 10 nm and 295 K, in µΩ cm", "methods_and_checks": ["Plane-wave PAW DFT, on perfect crystals, each at its functional's own 0 K lattice. Each film or square line is a flawless single crystal at 295 K, with the bulk's bands, and with walls that are assumed to scatter every electron diffusely. Grain boundaries, liners, surface states and confinement are left out, so the narrowest widths only show that model's limit. It's solved in the relaxation-time approximation, in which each state takes the transport time of the nearest patch of the Fermi surface in the bulk's full Boltzmann solution for scattering by phonons. A mean is over 192 evenly spread orientations, as for long grains in series. This model passed its lab check on elemental metals' films. With diffuse faces the main method differed from 16 measured rises in resistivity of thin single-crystal films, of 6 elemental metals and nearly all from one laboratory, by 39% on average (12 too low), where our limit for passing is 50%, and gave about half of the one magnet's. It differed from 12 less certain values by a factor of 1.5 on average. An earlier study of this model missed a stricter limit on more films. Lines are unchecked. No compound has a firm check. The indices count a conventional cell whose a, b and c are 6.58, 7.31 and 4.77 Å."], "members": [{"member": "(001), with the current along [100]", "r²SCAN": 22.1, "PBEsol": 20.9, "RPBE": 22.5}, {"member": "(001), with the current at right angles to [100]", "r²SCAN": 18.8, "PBEsol": 17.4, "RPBE": 18.5}, {"member": "(100), with the current along [001]", "r²SCAN": 22.2, "PBEsol": 20.8, "RPBE": 22.0}, {"member": "(100), with the current at right angles to [001]", "r²SCAN": 17.0, "PBEsol": 15.9, "RPBE": 17.1}, {"member": "(010), with the current along [001]", "r²SCAN": 20.4, "PBEsol": 19.4, "RPBE": 20.7}, {"member": "(010), with the current at right angles to [001]", "r²SCAN": 24.2, "PBEsol": 23.8, "RPBE": 25.9}, {"member": "(110), with the current along [001]", "r²SCAN": 22.4, "PBEsol": 20.9, "RPBE": 22.0}, {"member": "(110), with the current at right angles to [001]", "r²SCAN": 22.5, "PBEsol": 21.0, "RPBE": 22.2}, {"member": "(101), with the current along [010]", "r²SCAN": 17.9, "PBEsol": 16.5, "RPBE": 17.5}, {"member": "(101), with the current at right angles to [010]", "r²SCAN": 23.5, "PBEsol": 22.5, "RPBE": 24.1}, {"member": "(011), with the current along [100]", "r²SCAN": 22.9, "PBEsol": 21.8, "RPBE": 23.5}, {"member": "(011), with the current at right angles to [100]", "r²SCAN": 19.0, "PBEsol": 17.6, "RPBE": 18.7}, {"member": "(111), with the current along [10-1]", "r²SCAN": 24.3, "PBEsol": 23.5, "RPBE": 25.3}, {"member": "(111), with the current at right angles to [10-1]", "r²SCAN": 19.1, "PBEsol": 17.7, "RPBE": 18.9}], "agreement": {"margin": 0.2, "all methods": {"on_each_member's_sign": {"agree": 14, "disagree": 0}, "on_each_pair's_order": {"agree": 82, "disagree": 2, "too_close_to_tell": 7}}, "PBEsol against r²SCAN": {"on_each_member's_sign": {"agree": 14, "disagree": 0}, "on_each_pair's_order": {"agree": 82, "disagree": 0, "too_close_to_tell": 9}, "mean_difference": -1.19, "mean_absolute_difference_as_percent_of_the_mean_size": 5.6, "mean_absolute_difference_in_changes_between_members_as_percent_of_their_mean_size": 12.1}, "RPBE against r²SCAN": {"on_each_member's_sign": {"agree": 14, "disagree": 0}, "on_each_pair's_order": {"agree": 82, "disagree": 2, "too_close_to_tell": 7}, "mean_difference": 0.186, "mean_absolute_difference_as_percent_of_the_mean_size": 2.3, "mean_absolute_difference_in_changes_between_members_as_percent_of_their_mean_size": 24.3}}}]}